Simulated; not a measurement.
{"formula": "Nb4FeSi", "space_group": "P4/mcc", "property": "relaxed structure and formation energy", "method": {"name": "r²SCAN", "program": "dft", "known_error": "On magnetic metals in our tests, it missed measured formation enthalpies by 0.08 eV per atom and volumes by 2% on average. Its competing phases and elements may have used one too. Put on one zero, their energies agreed within 0.13 meV per atom in nine of ten, but about one magnetic run in fifty ended in another state."}, "notes": ["A learned potential took the relaxation's first steps, and DFT finished it. No distortion of lower symmetry was looked for, except any that an order of spins or orbitals brings, so the crystal may be unstable against one.", "The hull is built from a list of measured and predicted phases of these elements, in the same method. Most of those were relaxed by a learned potential and then loosely by DFT, which in a few left the potential's cell as it was.", "In our tests the cohesive energies of 22 transition metals missed by 0.4 eV per atom on average, and a compound carries its elements' errors in proportion.", "The states at the Fermi level are averaged over about 0.1 eV.", "The formation energy is relative to bcc Nb, ferromagnetic bcc Fe and diamond Si.", "A real form can lie above another if it is made at high pressure or temperature. DFT can also misrank two forms, as r²SCAN puts rutile above anatase, and hcp Co above bcc.", "r²SCAN puts the magnetic metals Cr, Fe and Co too low in energy beside many of their compounds, so one that has been made can seem unstable, most of all where that element is among its competing phases. In our tests, the formation energies of CoSb, Co₂P, Zr₂Co, HfCo₂, FeGe, FeSi and Cr₃Si lay about 0.1 to 0.2 eV per atom above measured ones, but those of Pt's alloys with Cr or Fe (CrPt₃, FePt, FePt₃ and Fe₃Pt) lay about as far below.", "r²SCAN can give a metal moments that are too large, or that the real one lacks, and can choose the wrong order."], "values": {"formation_energy_eV_per_atom": -0.259, "energy_above_hull_meV_per_atom": 79, "cohesive_energy_eV_per_atom": 6.1, "band_gap_eV": 0.0, "states_at_fermi_level_per_eV_per_atom": 0.91, "unenhanced_sommerfeld_coefficient_mJ_per_K2_per_mol_of_atoms": 2.14, "density_g_per_cm3": 7.79, "volume_Å3_per_atom": 16.18, "magnetic_order": "antiferromagnetic", "kind_of_order_is_decided_in_this_method": true, "net_moment_μB_per_formula_unit": 0.0, "dimensions_of_bonding": 3, "is_polar": false, "nearest_neighbours_Å": {"Fe–Fe": 2.49, "Si–Si": 2.49, "Nb–Fe": 2.62}, "neighbours": {"Nb": "2 Fe at 2.62 Å, 2 Si at 2.69 Å and 11 Nb at 2.83 to 3.37 Å", "Fe": "2 Fe at 2.49 Å and 8 Nb at 2.62 Å", "Si": "2 Si at 2.49 Å and 8 Nb at 2.69 Å"}, "lowest_mixture_of_other_formulas": [{"formula": "Nb5Si3", "space_group": "I4/mcm", "share_of_atoms": 0.444, "formation_energy_eV_per_atom": -0.738, "structure_is_from": "the Materials Project"}, {"formula": "Nb6Fe7", "space_group": "R-3m", "share_of_atoms": 0.309, "formation_energy_eV_per_atom": -0.033, "structure_is_from": "the Materials Project"}, {"formula": "Nb", "share_of_atoms": 0.246}], "energy_above_that_mixture_meV_per_atom": 79}, "structure": {"cell": {"a": 6.244, "c": 4.981}, "sites": [["Nb", "8m", 0.1557, 0.3354, 0], ["Fe", "2a", 0, 0, 0.25], ["Si", "2c", 0.5, 0.5, 0.25]], "relaxed_in": "r²SCAN", "before_relaxation": {"source": "a calculated one from the Materials Project", "space_group": "P4/mcc", "cell": {"a": 6.195, "c": 5.096}, "sites": [["Nb", "8m", 0.1529, 0.3315, 0], ["Fe", "2a", 0, 0, 0.25], ["Si", "2c", 0.5, 0.5, 0.25]]}}, "notes_on_the_results": {"notes": ["Another structure of this formula, one from Alexandria in space group I422, lies 61 meV per atom below the crystal. That structure has a formation energy of −0.320 eV per atom and 16.2 Å³ per atom, and is listed with 6 atoms in its primitive cell. On its own mesh of k-points, that structure's gap is zero in r²SCAN.", "The relaxed crystal is itself among the listed phases, one from the Materials Project, and the Materials Project or the COD lists a sample in its space group."]}, "run_times": {"relaxation_and_ground_state": ["r²SCAN single point, 8 runs (12 atoms): from 9 s (48 k-points, spin-polarised) to 24 s (200 k-points, spin-polarised, light settings) on 4 vCPUs (AMD EPYC), summing to 2.4 min.", "r²SCAN single point, 10 runs (spin-polarised): from 10 s (24 atoms, 108 k-points, light settings) to 26 s (24 atoms, 128 k-points, light settings) on 16 vCPUs (AMD EPYC), summing to 2.8 min.", "r²SCAN relaxation, 3 runs: from 9 s (12 atoms, 180 k-points, 6 steps) to 25 s (24 atoms, 90 k-points, spin-polarised, 5 steps) on 16 vCPUs (AMD EPYC), summing to 52 s.", "r²SCAN single point (12 atoms, 250 k-points, spin-polarised, light settings): 50 s on 4 vCPUs (AMD EPYC).", "r²SCAN single point, 2 runs (24 atoms, 128 k-points, spin-polarised, light settings): 18 to 28 s each on 16 vCPUs (AMD EPYC).", "r²SCAN relaxation, 2 runs (24 atoms, 90 k-points, spin-polarised, 7 steps): 2.1 to 2.2 min each on 16 vCPUs (AMD EPYC).", "r²SCAN single point with band energies (24 atoms, 224 k-points, bands at 74 k-points, spin-polarised): 44 s on 16 vCPUs (AMD EPYC).", "Together these used 2.7 vCPU-hours."]}}